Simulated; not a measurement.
{"formula": "CsPbF3", "space_group": "Pm-3m", "property": "Seebeck coefficient against doping and temperature", "of": {"carriers": "holes"}, "method": {"name": "Boltzmann equation at a constant relaxation time, on r²SCAN's bands with spin–orbit coupling", "program": "The DFT code and BoltzTraP2 26.3.1", "known_error": "In our only tests with gaps over 1 eV in r²SCAN, on three oxides and TiCoSb, whose gaps reach 2.2 eV, it fell short of all 14 measured coefficients, typically by a third."}, "notes": ["BoltzTraP2 interpolated the bands from 45 k-points that symmetry leaves distinct, and misses further points near the edges by about 1 meV.", "Each mass is that of one parabolic band with as many holes and the same conductivity or Seebeck coefficient.", "While one sign of carrier conducts, the coefficient depends on how the relaxation time changes with energy, and not on its length. The second set of values has scattering in proportion to the density of states, which in doped crystals missed measurements by more, nearly always falling short, and sometimes had the wrong sign.", "The highest power factor is sought among the dopings of 10¹⁷ to 10²¹ per cm³ that give the coefficient the carriers' own sign, and leave the Fermi level within 0.5 eV of the gap.", "Doping only moves the Fermi level in the static crystal's bands, which is crude at 10²¹ per cm³. Phonon drag and polarons are left out, and whether the crystal can be so doped or so heated isn't calculated.", "The remaining notes are on the crystal's structure and ground state.", "A real form can lie above another if it is made at high pressure or temperature. DFT can also misrank two forms, as r²SCAN puts rutile above anatase, and hcp Co above bcc.", "Without spin–orbit coupling, the gap in r²SCAN of a halide of Tl or Pb is typically about 10% too narrow.", "With spin–orbit coupling a gap in r²SCAN is usually too narrow, so it needn't be nearer the real one than the gap without."], "caution": "Some of these results are doubtful; see the notes after them.", "structure": {"cell": {"a": 4.832}, "sites": [["Cs", "1a", 0, 0, 0], ["Pb", "1b", 0.5, 0.5, 0.5], ["F", "3c", 0, 0.5, 0.5]], "relaxed_in": "r²SCAN", "starting_structure": "a measured one from the Crystallography Open Database"}, "values": {"net_doping_per_cm3": [1e+18, 1e+19, 1e+20, 1e+21], "seebeck_coefficient_microvolt_per_K": {"300 K": [356, 171, 51, null], "600 K": [449, 256, 97, null], "900 K": [506, 310, 137, null]}, "seebeck_coefficient_with_scattering_by_density_of_states_microvolt_per_K": {"300 K": [305, 128, 25, null], "600 K": [394, 203, 55, null], "900 K": [446, 251, 83, null]}, "conductivity_over_relaxation_time_1e18_per_ohm_m_s": {"300 K": [0.079, 0.77, 6.7, null], "600 K": [0.073, 0.72, 6.5, null], "900 K": [0.069, 0.68, 6.2, null]}, "fermi_level_below_the_valence_band_top_eV": {"300 K": [-0.04, 0.03, 0.2, null], "600 K": [-0.14, -0.01, 0.19, null], "900 K": [-0.26, -0.08, 0.17, null]}, "conductivity_mass_in_electron_masses": {"300 K": [0.36, 0.37, 0.42, null], "600 K": [0.38, 0.39, 0.43, null], "900 K": [0.41, 0.41, 0.45, null]}, "seebeck_mass_in_electron_masses": {"300 K": [0.34, 0.35, 0.37, null], "600 K": [0.35, 0.36, 0.38, null], "900 K": [0.37, 0.37, 0.39, null]}, "highest_power_factor_over_relaxation_time_1e10_W_per_m_K2_s": {"300 K": 2.3, "600 K": 6.5, "900 K": 12}, "doping_at_that_power_factor_per_cm3": {"300 K": 2e+19, "600 K": 5e+19, "900 K": 1e+20}, "seebeck_coefficient_at_that_power_factor_microvolt_per_K": {"300 K": 134, "600 K": 134, "900 K": 130}, "gap_of_these_bands_eV": 2.07}, "ground_state": {"method": "r²SCAN", "program": "dft", "energy_above_hull_meV_per_atom": 13, "magnetic_order": "none"}, "notes_on_the_results": {"notes": ["The bands have a gap of 2.07 eV, against a gap of 3.18 eV without spin–orbit coupling.", "Within 0.3 eV of their top, the valence bands have maxima at R (one valley). Valleys with a barrier of under 15 meV between them count as one.", "A null Seebeck coefficient at one doping is where the Fermi level would lie over 0.5 eV beyond the gap, which wasn't calculated.", "The remaining notes are on the crystal's structure and ground state.", "The crystal lies 13 meV per atom above another structure of this formula, one built by analogy with a form of CsSnF₃, in space group Pnma."]}, "run_times": {"this_property": ["r²SCAN+SOC single point with band energies, 3 runs (5 atoms, 5×5×5 k-mesh): from 8 s (bands at 8 k-points) to 12 s (bands at 33 k-points) on 4 vCPUs (Intel Xeon), summing to 32 s.", "BoltzTraP2, band interpolation and Boltzmann transport (5 atoms, 2 bands, 45 irreducible k-points): 4 s on 4 vCPUs (AMD EPYC).", "BoltzTraP2, band interpolation and search for valleys (5 atoms, 2 bands, 45 irreducible k-points): 2 s on 4 vCPUs (AMD EPYC).", "Together these used 2.5 vCPU-minutes."]}}